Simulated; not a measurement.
{"formula": "PtRuO4", "space_group": "Cmmm", "property": "band gap", "method": {"name": "HSE06, without phonons or spin–orbit coupling", "program": "dft", "known_error": "In our one test on a magnet of a 4d or 5d metal HSE06's gap was about 2 eV wider than the measured one, and in 44 magnetic insulators of 3d metals it missed by 0.7 eV on average."}, "notes": ["Whether the gap is direct is judged in the zone of the magnetic cell, which is twice as large as the crystal's primitive cell and folds its bands.", "HSE06 with spin–orbit coupling isn't set up here for magnets.", "Spin–orbit coupling, which is left out, may change this gap.", "The remaining notes are on the crystal's structure and ground state.", "The ground state's two gaps alone don't show whether spin–orbit coupling has inverted the bands.", "Without a U, r²SCAN can turn an insulating oxide or halide with moments into a metal.", "The magnetic orders were compared without spin–orbit coupling, which is strong on Ru, and can change which is lowest.", "r²SCAN can give a metal moments that are too large, or that the real one lacks, and can choose the wrong order."], "caution": "Some of these results are doubtful; see the notes after them.", "structure": {"cell": {"a": 6.423, "b": 6.388, "c": 3.136}, "sites": [["Pt", "2a", 0, 0, 0], ["Ru", "2c", 0.5, 0, 0.5], ["O", "4h", 0.1944, 0, 0.5], ["O", "4i", 0, 0.3114, 0]], "relaxed_in": "r²SCAN", "starting_structure": "a calculated one from the Open Quantum Materials Database"}, "values": {"band_gap_eV": 1.43, "gap_type": "indirect", "least_direct_gap_eV": 1.76, "band_gap_with_spin_orbit_eV": null}, "ground_state": {"method": "r²SCAN", "program": "dft", "energy_above_hull_meV_per_atom": 7, "band_gap_eV": 0.0, "band_gap_with_spin_orbit_eV": 0.07, "magnetic_order": "antiferromagnetic"}, "notes_on_the_results": {"notes": ["HSE06 can hold up moments and open a false gap in a compound of a 4d or 5d metal that is really a metal, as many ruthenates and molybdates are.", "The structure was relaxed as a metal's, since r²SCAN leaves it no gap.", "The remaining notes are on the crystal's structure and ground state.", "The crystal lies 7 meV per atom above another structure of this formula, one from Alexandria in space group I4_1md."]}, "run_times": {"this_property": ["HSE06 single point with band energies (12 atoms, 108 k-points, bands at 10 k-points, spin-polarised): 42 s on 16 vCPUs (AMD EPYC)."]}}